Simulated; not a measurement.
{"formula": "Ca2Ir4Ga3Sn", "space_group": "P-4m2", "property": "plasma frequency and Fermi velocity", "method": {"name": "r²SCAN", "program": "The DFT code and BoltzTraP2 26.3.1", "known_error": "In our tests on 28 metals, its plasma frequencies missed the measured ones by 13% in the median and were mostly too high, most of all in the magnets Fe and FeSn, at 1.7 and 2.6 times the measured."}, "notes": ["BoltzTraP2 interpolated the bands from 276 irreducible k-points. The sums over the Fermi surface are at 300 K, without spin–orbit coupling. The plasma frequency is Drude's, unscreened. All electrons are taken to have one mean free path λ, which isn't calculated. Correlations that make electrons heavier are left out."], "values": {"plasma_frequency_eV": 4.15, "rms_fermi_velocity_1e5_m_per_s": 5.67, "resistivity_times_mean_free_path_1e-16_ohm_m2": 16.6, "lowest_plasma_frequency_eV": 2.9, "highest_plasma_frequency_eV": 4.65, "resistivity_times_mean_free_path_along_best_axis_1e-16_ohm_m2": 13.2, "resistivity_times_mean_free_path_along_worst_axis_1e-16_ohm_m2": 33.4}, "structure": {"cell": {"a": 4.306, "c": 10.258}, "sites": [["Ca", "2g", 0, 0.5, 0.2268], ["Ir", "1a", 0, 0, 0], ["Ir", "1b", 0.5, 0.5, 0], ["Ir", "2g", 0, 0.5, 0.6381], ["Ga", "1c", 0.5, 0.5, 0.5], ["Ga", "2g", 0, 0.5, 0.8795], ["Sn", "1d", 0, 0, 0.5]], "relaxed_in": "r²SCAN", "starting_structure": "a calculated one from the Alexandria database"}, "ground_state": {"method": "r²SCAN", "program": "dft", "energy_above_hull_meV_per_atom": 28, "magnetic_order": "none"}, "notes_on_the_results": {"notes": ["The plasma frequency is 4.65 eV in the ab plane and 2.90 along c, with a root mean square of 4.15. On their own k-mesh, these sums have 0.39 states per eV and atom at the Fermi level.", "The resistivity times λ is 13.2 × 10⁻¹⁶ Ω m² in the ab plane and 33.4 along c, with a harmonic mean of 16.6."]}, "run_times": {"this_property": ["r²SCAN single point with band energies (10 atoms, 256 k-points, bands at 50 k-points): 32 s on 4 vCPUs (AMD EPYC).", "r²SCAN single point with band energies, 4 runs (10 atoms, 256 k-points): from 15 s (bands at 276 k-points) to 33 s (bands at 320 k-points) on 16 vCPUs (AMD EPYC), summing to 96 s.", "BoltzTraP2, band interpolation and Boltzmann transport, 3 runs (10 atoms, 8 bands): from 6 s (50 irreducible k-points) to 6 s (276 irreducible k-points) on 4 vCPUs (AMD EPYC), summing to 18 s.", "Together these used 29 vCPU-minutes."]}}